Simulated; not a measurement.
{"formula": "PuIrSn", "space_group": "P-62m", "property": "Bader charges", "method": {"name": "r²SCAN, with Bader's analysis of the density", "program": "our DFT code", "known_error": "In our tests on over 100 crystals, our DFT code's and VASP's mean charges of an element differed by 0.01 e in the median, and by about 0.3 e at most, in perchlorates, where our DFT code's match a calculation with all the electrons."}, "notes": ["Sites are numbered by element in the order of the structure's list, and are given only where an element's atoms differ by 0.05 e or more.", "A Bader charge is not an oxidation state: in a salt it's usually smaller, and in an alloy it also counts how the atoms share the space.", "Our own script averages the atoms' charges, and gives any maximum of the density on a bond between two like atoms of a non-metal or metalloid to those atoms.", "Electrons between the atoms, as in an electride, count as an atom's unless the density has a maximum there.", "The values leave out spin–orbit coupling.", "The remaining notes are on the crystal's structure and ground state.", "A partly filled 5f shell has several states in r²SCAN, and a calculation can end in one that is up to 0.1 eV per atom above the lowest, with another gap and another ranking of the magnetic orders. In our tests, r²SCAN's volumes for metals with moments on plutonium ran from 6% too small to 10% too large.", "The ground state's moments on plutonium are the spins alone, without the orbital moments that spin–orbit coupling brings. The real moments on plutonium, and their order, may be quite different, and in many such metals they vanish.", "DFT can miss strong correlation in the 5f bands of plutonium, so the real states at the Fermi level may be quite different.", "r²SCAN can give a metal moments that are too large, or that the real one lacks, and can choose the wrong order."], "caution": "The crystal's structure or ground state is in some doubt; see the notes after the results.", "values": {"mean_charges_e": {"Pu": 1.36, "Ir": -1.55, "Sn": 0.19}, "charges_of_unlike_sites_e": {"Ir1": -1.5, "Ir2": -1.58}, "mean_basin_volumes_Å3": {"Pu": 20.2, "Ir": 24.1, "Sn": 20.1}}, "structure": {"cell": {"a": 7.402, "c": 4.068}, "sites": [["Pu", "3f", 0.4131, 0, 0], ["Ir", "1a", 0, 0, 0], ["Ir", "2d", "1/3", "2/3", 0.5], ["Sn", "3g", 0.7468, 0, 0.5]], "relaxed_in": "r²SCAN", "starting_structure": "a calculated one from the Open Quantum Materials Database"}, "ground_state": {"method": "r²SCAN", "program": "our DFT code", "energy_above_hull_meV_per_atom": 0, "magnetic_order": "antiferromagnetic"}, "notes_on_the_results": {"notes": ["The remaining notes are on the crystal's structure and ground state.", "In its magnetic order, a distortion shifts atoms by up to 0.02 Å, which is averaged out in the structure that is given."]}, "run_times": {"this_property": ["Our DFT code, r²SCAN single point with Bader charges (18 atoms, 240 k-points, spin-polarised): 3.3 min on 16 vCPUs (Intel Xeon)."]}}